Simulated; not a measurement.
{"formula": "K3NpO4(OH)2", "space_group": "Pccn", "property": "effective masses", "method": {"name": "r²SCAN without spin–orbit coupling or phonons, as the bare bands' conductivity masses, averaged over each edge's carriers at 300 K", "program": "The DFT code and BoltzTraP2 26.3.1"}, "notes": ["A carrier's mass is the harmonic mean over directions.", "The distance to the next band is the least at one k-point, among the states within 0.1 eV of the edge.", "A density-of-states mass gives the effective density of states at 300 K, and can lie under the conductivity mass where a band isn't parabolic.", "Values are capped at 50 mₑ. A heavier mass is only rough, and the interpolation's noise can make it far too light.", "In reality an actinide's 5f bands are much changed by spin–orbit coupling and by correlation, which are left out, so the figures for any edge that is made of them are only a rough guide.", "The remaining notes are on the crystal's structure and ground state.", "Where empty 5f levels set the gap, that in r²SCAN can be far narrower than a hybrid functional's, and we haven't tested it against measurement.", "With spin–orbit coupling a gap in r²SCAN is usually too narrow, so it needn't be nearer the real one than the gap without."], "caution": "Some of these results are doubtful; see the notes after them.", "structure": {"cell": {"a": 9.95, "b": 10.878, "c": 6.636}, "sites": [["K", "4c", 0.25, 0.25, 0.0901], ["K", "8e", 0.0866, 0.6563, 0.0082], ["Np", "4a", 0, 0, 0], ["O", "8e", 0.0609, 0.1392, 0.853], ["O", "8e", 0.1225, 0.0615, 0.281], ["O", "8e", 0.1455, 0.5972, 0.4011], ["H", "8e", 0.2084, 0.0206, 0.2979]], "relaxed_in": "r²SCAN", "starting_structure": "a calculated one from the Materials Project"}, "values": {"electron_mass_mₑ": "over 50", "electron_masses_by_direction_mₑ": {"along a": "over 50", "along b": "over 50", "along c": "over 50"}, "electron_density_of_states_mass_mₑ": 48, "effective_density_of_conduction_states_at_300_K_per_cm3": 8.3e+21, "conduction_bottom_at": "Γ", "distance_to_the_next_conduction_band_eV": 0.0, "hole_mass_mₑ": 5.1, "hole_masses_by_direction_mₑ": {"along b": 4.3, "along c": 5.3, "along a": 6.1}, "hole_density_of_states_mass_mₑ": 4.3, "effective_density_of_valence_states_at_300_K_per_cm3": 2.2e+20, "valence_top_at": "Γ", "distance_to_the_next_valence_band_eV": 0.0}, "ground_state": {"method": "r²SCAN", "program": "dft", "energy_above_hull_meV_per_atom": 0, "magnetic_order": "none"}, "notes_on_the_results": {"notes": ["Electrons, whose edge lies at Γ: 3000 mₑ along a, 3400 along b and 5000 along c, with a harmonic mean of 3600. Their density-of-states mass, with all bands and valleys, is 47.9 mₑ. At the edge's own wavevector, the next band lies 0.01 eV higher. Among the states within 0.1 eV of the edge, that vertical distance falls to zero.", "The gap of these bands, 1.64 eV, is well under HSE06's with spin–orbit coupling, 3.17, so their edges may be other states than the real ones, or have other shapes.", "The remaining notes are on the crystal's structure and ground state.", "The ground state's band edges weren't searched for again with spin–orbit coupling, so its gap with that may be too wide."], "on_the_method": {"known_error": "We have no test on bands as narrow as its electrons' and holes', whose masses depend strongly on the functional, and whose real carriers often hop as small polarons."}}, "run_times": {"this_property": ["r²SCAN single point with band energies, 5 runs (48 atoms, 16 k-points): from 25 s (bands at 24 k-points) to 6.5 min (bands at 320 k-points) on 16 vCPUs (AMD EPYC), summing to 15 min.", "BoltzTraP2, band interpolation and Boltzmann transport (48 atoms, 16 bands, 178 irreducible k-points): 4 s on 4 vCPUs (AMD EPYC).", "Together these used 4.1 vCPU-hours."]}}